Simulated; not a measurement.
{"material": "amorphous Ga₆₆In₂₃Si₁₁ oxide", "family": "amorphous oxide semiconductors", "design": {"base": "Ga", "second": "Si", "second_percent": 11, "third": "In", "third_percent": 23, "fourth": null, "fourth_percent": 0}, "nominal_atomic_percent": {"Ga": 25.83, "In": 9.0, "O": 60.86, "Si": 4.31}, "method": "One cell of this glass, which learned potentials quenched from the melt and DFT then relaxed. One cell's values scatter about the glass's. Springs kept the hot anions from pairing. So fast a quench leaves more disorder than a real glass has, and the composition may really crystallise or unmix. VASP then calculated the cells in r²SCAN+rVV10 at one k-point, without spin. A cell counts as relaxed if no force is over 0.15 eV/Å. A learned potential proposes how the ions follow a strain or a field, and directions in which it slides are pinned. That can leave one cell's modulus a fifth too high. The moduli are Voigt's averages, an upper bound. Neighbours are counted within 1.32 times the cation's usual distance to its three nearest anions, and their means are over the cations. The mean bond length averages each kind of bond's median. The formation energy is from the elements' crystals and molecules, whose runs had their own cutoff and k-meshes, with no correction. The electrons' responses are plain r²SCAN's. The spectrum is of independent electrons on a finer mesh, with the empty bands raised by HSE06's shift. Tauc's line is fitted where α is 30,000 to 200,000 per cm, and no gap is given where it ends well below the cells' lowest transitions. The index is at 633 nm, from ε∞ in a finite field, with that spectrum's dispersion.", "check_against_measurements": {"summary": "Against measurements on dense films and bulk glasses of oxides and oxynitrides, this method's mean error, and its root-mean-square error in a change, were: density 1% low and 5% (45 cases); Young's modulus 18% low and 21% (29 cases); index 1% high and 3% (34 cases); dielectric constant κ 3% low and 37% (76 cases); Tauc gap 13% low and 23% (31 cases, and 1 with no value). Over amorphous materials of all sorts, they were 1% high and 2% for 50 bond lengths, and 1% high and 13% for 53 coordination numbers. No formation energy or thermal conductivity was compared.", "properties": {"density": {"bar": "met", "least_change_taken_as_resolved": "12%"}, "Young's modulus": {"bar": "missed, with an error in a change of 21% (23% among films), against a bar of 11% and 64% for predicting no change", "least_change_taken_as_resolved": "26%"}, "refractive index": {"bar": "missed, with an error in a change of 4.1% among films, against a bar of 3.5% and 19% for predicting no change", "least_change_taken_as_resolved": "7%"}, "dielectric constant κ": {"bar": "missed, with an error in a change of 37% (45% among films), against a bar of 15% and 90% for predicting no change", "least_change_taken_as_resolved": "57%"}, "mean bond length": {"bar": "missed, with an error in a change of 2.7% among films, against a bar of 2% and 22% for predicting no change", "least_change_taken_as_resolved": "4%"}, "mean coordination number": {"bar": "missed, with an error in a change of 13% (15% among films), against a bar of 10% and 69% for predicting no change", "least_change_taken_as_resolved": "17%"}}}, "atoms_in_the_cell": {"Ga": 25, "In": 9, "O": 59, "Si": 4}, "density_g_per_cm3": 5.433, "youngs_modulus_gpa": 112.614, "mean_coordination": 4.737, "mean_bond_length_angstrom": 1.938, "formation_energy_ev_per_atom": -2.074, "static_dielectric_constant": 12.548, "refractive_index": 1.901, "bulk_modulus_gpa": 97.33, "shear_modulus_gpa": 43.076, "electronic_dielectric_constant": 3.503, "hse06_gap_between_levels_at_gamma_ev": 3.371, "failures": [], "structure_from_the_learned_potential": {"cubic_cell_side_angstrom": 10.614, "positions_angstrom": {"Ga": [[2.584, 2.598, 10.596], [5.724, 0.835, 7.198], [9.462, 1.009, 3.753], [10.12, 9.741, 6.023], [6.742, 6.738, 0.961], [1.611, 10.341, 3.165], [7.28, 2.894, 5.193], [0.971, 7.25, 3.078], [8.795, 10.606, 8.768], [0.002, 1.503, 0.55], [3.712, 6.229, 9.567], [5.948, 0.246, 4.04], [5.887, 1.147, 9.907], [7.988, 4.864, 7.242], [2.144, 4.659, 4.789], [1.031, 6.704, 10.348], [10.261, 9.153, 0.749], [4.135, 8.525, 3.186], [0.308, 3.737, 2.6], [6.044, 4.345, 9.9], [8.823, 4.52, 10.455], [10.012, 6.552, 5.673], [3.985, 9.284, 6.194], [7.192, 9.786, 1.484], [9.075, 7.287, 9.096]], "In": [[4.063, 3.532, 7.679], [5.067, 5.993, 5.376], [0.472, 3.813, 8.667], [1.794, 0.728, 7.891], [1.912, 7.477, 7.019], [8.016, 8.168, 3.791], [7.203, 8.396, 6.898], [3.663, 5.31, 2.055], [7.337, 2.335, 2.011]], "O": [[8.366, 9.466, 5.467], [4.375, 9.884, 4.506], [1.56, 1.217, 9.877], [5.344, 1.709, 3.03], [4.922, 5.247, 8.573], [2.176, 8.618, 3.61], [8.093, 8.867, 8.668], [9.712, 4.059, 6.958], [0.641, 3.441, 4.525], [3.818, 8.919, 1.435], [8.718, 8.891, 1.84], [3.973, 2.594, 1.119], [8.836, 5.338, 4.825], [6.576, 4.211, 6.256], [7.653, 4.339, 8.919], [5.283, 5.656, 0.579], [10.559, 8.201, 9.7], [3.814, 7.464, 6.207], [6.22, 8.501, 0.47], [9.115, 2.196, 5.288], [6.682, 7.239, 5.313], [3.514, 3.697, 3.398], [7.344, 3.779, 3.554], [9.496, 0.112, 10.446], [10.307, 5.503, 9.662], [7.274, 3.905, 0.735], [2.028, 6.451, 8.732], [6.334, 1.368, 5.541], [1.106, 5.811, 5.882], [9.673, 2.171, 2.334], [8.14, 6.421, 10.478], [2.483, 3.639, 9.075], [2.334, 9.646, 6.905], [7.397, 6.357, 2.707], [2.719, 1.156, 3.174], [1.616, 5.469, 3.134], [3.63, 4.571, 5.898], [9.813, 2.906, 10.078], [10.045, 7.53, 4.046], [2.594, 5.783, 0.406], [0.983, 2.474, 6.898], [1.237, 2.959, 1.245], [0.206, 0.04, 4.498], [8.632, 6.589, 7.325], [10.598, 8.095, 6.621], [6.945, 0.791, 0.716], [0.639, 7.606, 1.346], [4.644, 10.468, 10.031], [10.173, 0.21, 7.527], [9.503, 4.86, 2.222], [3.976, 1.474, 7.308], [7.731, 0.685, 3.324], [5.226, 2.756, 9.414], [7.118, 0.927, 8.453], [5.536, 9.64, 7.079], [6.254, 9.235, 3.042], [4.158, 7.985, 9.514], [0.575, 10.53, 1.668], [4.413, 6.686, 3.435]], "Si": [[10.42, 3.014, 5.901], [8.313, 5.122, 3.306], [4.634, 8.983, 0.045], [3.815, 2.22, 2.711]]}}, "structure_relaxed_by_dft": {"cubic_cell_side_angstrom": 10.542, "positions_angstrom": {"Ga": [[2.622, 2.582, 0.005], [5.743, 0.809, 7.089], [9.591, 0.784, 3.398], [10.048, 9.724, 6.031], [6.655, 6.746, 0.94], [1.676, 10.227, 3.3], [7.321, 2.842, 5.128], [0.986, 7.184, 3.1], [8.742, 0.042, 8.752], [10.541, 1.649, 0.469], [3.678, 6.135, 9.517], [5.958, 0.191, 3.992], [5.802, 1.125, 9.783], [7.93, 4.79, 7.15], [2.128, 4.582, 4.794], [1.051, 6.714, 10.305], [10.16, 9.11, 0.797], [4.144, 8.439, 3.194], [0.311, 3.78, 2.581], [6.026, 4.339, 9.838], [8.776, 4.479, 10.319], [9.914, 6.515, 5.661], [3.951, 9.251, 6.206], [7.094, 9.705, 1.447], [9.044, 7.248, 9.049]], "In": [[4.136, 3.491, 7.594], [5.02, 5.948, 5.34], [0.622, 4.105, 8.451], [1.778, 0.788, 7.91], [1.895, 7.437, 7.008], [7.949, 8.088, 3.763], [7.174, 8.311, 6.877], [3.642, 5.165, 2.037], [7.328, 2.28, 1.959]], "O": [[8.303, 9.389, 5.442], [4.346, 9.842, 4.509], [1.626, 1.103, 9.967], [5.355, 1.655, 2.972], [4.933, 5.256, 8.486], [2.201, 8.499, 3.71], [8.064, 8.837, 8.644], [9.656, 4.001, 6.86], [0.646, 3.387, 4.458], [3.701, 8.989, 1.498], [8.553, 8.655, 1.697], [3.958, 2.844, 1.221], [8.743, 5.31, 4.766], [6.496, 4.121, 6.184], [7.598, 4.219, 8.812], [5.196, 5.632, 0.552], [10.534, 8.215, 9.651], [3.791, 7.424, 6.198], [6.032, 8.465, 0.413], [9.075, 2.116, 5.175], [6.628, 7.183, 5.28], [3.53, 3.647, 3.55], [7.291, 3.727, 3.487], [9.473, 0.174, 10.439], [10.189, 5.591, 9.591], [7.249, 3.885, 0.725], [1.949, 6.201, 8.614], [6.384, 1.3, 5.445], [1.068, 5.75, 5.879], [9.574, 2.231, 2.204], [7.963, 6.361, 10.306], [2.518, 3.494, 8.954], [2.311, 9.603, 6.95], [7.281, 6.305, 2.676], [2.723, 1.134, 3.064], [1.609, 5.402, 3.118], [3.564, 4.608, 5.953], [9.891, 2.997, 9.845], [9.975, 7.507, 4.032], [2.525, 5.684, 0.413], [1.047, 2.472, 6.807], [1.26, 2.982, 1.245], [0.311, 0.118, 4.613], [8.568, 6.529, 7.266], [10.513, 8.056, 6.627], [6.873, 0.768, 0.645], [0.707, 7.63, 1.374], [4.489, 10.441, 9.927], [10.121, 0.271, 7.533], [9.439, 4.899, 2.168], [4.008, 1.449, 7.208], [7.775, 0.503, 3.146], [5.137, 2.762, 9.406], [7.092, 0.965, 8.379], [5.521, 9.541, 7.095], [6.157, 9.09, 3.005], [3.819, 7.956, 9.531], [0.298, 10.436, 2.038], [4.376, 6.588, 3.392]], "Si": [[10.355, 2.909, 5.824], [8.226, 5.086, 3.244], [4.443, 8.972, 0.06], [3.832, 2.231, 2.758]]}}, "run_times": ["melt and quench on the learned potential PET-MAD-S 1.6 (with VASP's single points, to correct its pressure), 6 runs (97 to 100 atoms): 1,640 to 4,463 s each on 16 vCPUs (AMD EPYC, Intel Xeon).", "r²SCAN+rVV10 relaxation in VASP, 6 runs (97 to 100 atoms): 709 to 7,158 s each on 16 vCPUs (AMD EPYC, Intel Xeon).", "r²SCAN response to a field in VASP, 4 runs (97 to 100 atoms): 1,266 to 3,177 s each on 16 vCPUs (AMD EPYC, Intel Xeon).", "r²SCAN+rVV10 force constants in VASP, 4 runs (97 to 100 atoms): 1,753 to 2,754 s each on 16 vCPUs (AMD EPYC).", "r²SCAN+rVV10 elastic constants in VASP, 6 runs (97 to 100 atoms): 2,399 to 3,084 s each on 16 vCPUs (AMD EPYC, Intel Xeon).", "HSE06 levels in VASP, 4 runs (97 to 100 atoms): 277 to 437 s each on 16 vCPUs (AMD EPYC).", "r²SCAN optical spectrum in VASP, 4 runs (97 to 100 atoms): 1,349 to 6,411 s each on 16 vCPUs (AMD EPYC, Intel Xeon)."]}